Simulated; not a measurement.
{"material": "CaNiIn2", "space_group": "Cmcm (63)", "method": "Plane-wave PAW DFT in our DFT code, on a perfect, fully ordered crystal, which may really be disordered, or stable only at another pressure or temperature. The main method, r²SCAN, relaxed it at 0 K within its space group, and searched its primitive cell for a lower electronic or magnetic state. Its Fermi surface is in r²SCAN, PBEsol, LAK (the meta-GGA of Lebeda, Aschebrock and Kümmel), HSE06 and r²SCAN with spin–orbit coupling, all from that structure and any moments, with no further search. Spin–orbit coupling is left out unless it's named. The interpolated bands were cut into sheets at a row of energies, for a thermal mean at 295 K, and Chambers's formula was summed over the electrons' semiclassical orbits on them, without magnetic breakdown. Except in any section on phonons, the scattering isn't calculated. Every state is assumed to have either the same mean free path λ or the same relaxation time, whose size then cancels from the weak-field Hall coefficient. In r²SCAN, PBEsol, LAK, HSE06 and r²SCAN with spin–orbit coupling the sheets are the program's coarser ones, since the run with the usual ones failed. The Hall tensors for assumed scattering in r²SCAN, PBEsol, LAK, HSE06 and r²SCAN with spin–orbit coupling, at 295 K, and any bands' parts of them, come instead from further runs, in which our own code summed the weak-field limit of Chambers's formula over the sheets' triangles, with no orbits. Those sheets were cut at the usual accuracy, though in r²SCAN, PBEsol, LAK, HSE06 and r²SCAN with spin–orbit coupling without the program's optional refinement.", "definitions": "The Hall tensor R is that of E = (R B) × J, and is negative for electrons. Its mean is a third of its trace. The Hall density is 1/|eR|, from that mean, and counts the carriers only for a single round pocket. ρλ is the resistivity times an equal path, and its mean is that of the mean conductivity. The Hall mobility is the size of the mean R over the mean resistivity, so in an anisotropic metal it mixes directions. It's left out where the anisotropy is extreme, or puts it above the mobility for every choice of axes. The ballistic conductance is per area of the named plane. x lies along a, y in the plane of a and b, and z at right angles to both.", "tests": "Our tests, as shares of a Hall tensor's largest component (or of 0.5e-10 m³/C, if that is more), for assumed scattering: in the main method, finer meshes and sheets moved about 4,000 metals' tensors at 0 K by a median 0.3%, about one in 100 by over 10%, and the worst by 56%. Our own sum over the triangles stands in for the orbits where the usual sheets failed, where ρλ differs over tenfold between directions, or where the tensors at 0 and 295 K lie very far apart. In PBEsol, VASP with BoltzTraP2 repeated 131 cells of up to 8 atoms within a median 2.5% for equal paths and 5% for equal times, though a tenth were over about 20% off, and the worst 73%. The finer settings moved the mean transverse magnetoresistance at 100 T nm by a median 0.3% of itself and up to 20%, where it's over 0.001%. HSE06's k-mesh is twice as coarse as the others', and neither it nor the phonons' meshes were tested.", "lab_check": "Our Hall coefficients missed their lab check, which was fixed beforehand for equal paths. In 15 nonmagnetic compounds at room temperature, two of them silicides and none an aluminide, the main method's differed from the measured ones by a median 59%, with one sign wrong, and 5 of 14 elements' signs were wrong too. For equal times the compounds' differed by 57%, with no sign wrong. With the phonons' own scattering they differed by 39%, with no sign wrong, in the 14 that gave a value. Most of the measurements are of films or were read off figures, and three doubtful ones were left out. Other studies of three of our worst misses, which we looked for only afterwards, differ from those used by up to tenfold and lie nearer to ours, so these figures may overstate our errors up to twofold.", "series": ["Crystals in Cmcm with 2 Ca, 4 In and 2 X in the primitive cell: Hall coefficients"], "doubts": ["Some of these results are doubtful; see the notes after them."], "with_the_phonons'_scattering": "Its phonons weren't calculated, so its stability is unchecked too.", "Hall_coefficient_at_295_K_for_assumed_scattering_1e-10_m3_C": {"r²SCAN": {"equal_mean_free_paths": {"field along a": -0.284, "field along b": 3.49, "field along c": -1.6, "mean": 0.536}, "equal_relaxation_times": {"field along a": 0.865, "field along b": 3.02, "field along c": 0.063, "mean": 1.31}}, "PBEsol": {"equal_mean_free_paths": {"field along a": -0.649, "field along b": 3.34, "field along c": -1.2, "mean": 0.496}, "equal_relaxation_times": {"field along a": 0.297, "field along b": 2.71, "field along c": -0.114, "mean": 0.965}}, "LAK": {"equal_mean_free_paths": {"field along a": -0.201, "field along b": 3.52, "field along c": -1.66, "mean": 0.553}, "equal_relaxation_times": {"field along a": 0.983, "field along b": 3.08, "field along c": -0.152, "mean": 1.3}}, "HSE06": {"equal_mean_free_paths": {"field along a": -1.02, "field along b": 3.7, "field along c": -1.02, "mean": 0.553}, "equal_relaxation_times": {"field along a": 0.235, "field along b": 2.54, "field along c": 0.483, "mean": 1.08}}, "r²SCAN with spin–orbit coupling": {"equal_mean_free_paths": {"field along a": -0.253, "field along b": 3.32, "field along c": -1.6, "mean": 0.488}, "equal_relaxation_times": {"field along a": 1.02, "field along b": 2.98, "field along c": 0.021, "mean": 1.34}}}, "its_mean_for_equal_paths": {"sign": "All 5 methods with a value have it positive, though they share that assumption.", "range_across_methods_1e-10_m3_C": 0.065, "as_percent_of_their_mean_size": 12.0}, "from_that_mean": {"r²SCAN": {"sign": "as of holes", "Hall_density_1e22_per_cm3": 11.6, "Hall_density_per_atom": 2.48, "Hall_mobility_for_each_nm_of_path_cm2_V_s": 0.365}, "PBEsol": {"sign": "as of holes", "Hall_density_1e22_per_cm3": 12.6, "Hall_density_per_atom": 2.68, "Hall_mobility_for_each_nm_of_path_cm2_V_s": 0.345}, "LAK": {"sign": "as of holes", "Hall_density_1e22_per_cm3": 11.3, "Hall_density_per_atom": 2.41, "Hall_mobility_for_each_nm_of_path_cm2_V_s": 0.381}, "HSE06": {"sign": "as of holes", "Hall_density_1e22_per_cm3": 11.3, "Hall_density_per_atom": 2.4, "Hall_mobility_for_each_nm_of_path_cm2_V_s": 0.374}, "r²SCAN with spin–orbit coupling": {"sign": "as of holes", "Hall_density_1e22_per_cm3": 12.8, "Hall_density_per_atom": 2.72, "Hall_mobility_for_each_nm_of_path_cm2_V_s": 0.326}}, "by_band_in_r²SCAN_for_equal_paths": {"about": "The bands near the Fermi level, upwards in energy, but for those with next to no part. Two that a screw axis sticks together on a face of the zone count as one.", "bands": [{"percent_of_the_conductivity": 2.7, "part_of_the_mean_Hall_coefficient_1e-10_m3_C": 0.649}, {"percent_of_the_conductivity": 53.0, "part_of_the_mean_Hall_coefficient_1e-10_m3_C": 1.98}, {"percent_of_the_conductivity": 44.3, "part_of_the_mean_Hall_coefficient_1e-10_m3_C": -2.09}]}, "magnetoresistance": {"about": "The rise of the resistivity in a field, in % and to no finer than 0.001, for equal paths. It depends only on the field times the path. A mean is over fields and currents along x, y and z. These values have no lab check.", "transverse_mean": {"r²SCAN": {"100 T nm": 2.3, "1000 T nm": 50.0}, "PBEsol": {"100 T nm": 2.4, "1000 T nm": 51.0}, "LAK": {"100 T nm": 2.2, "1000 T nm": 49.0}, "HSE06": {"100 T nm": 2.5, "1000 T nm": 53.0}, "r²SCAN with spin–orbit coupling": {"100 T nm": 3.0, "1000 T nm": 71.0}}, "longitudinal_mean": {"r²SCAN": {"100 T nm": 0.72, "1000 T nm": 17.0}, "PBEsol": {"100 T nm": 0.85, "1000 T nm": 19.0}, "LAK": {"100 T nm": 0.72, "1000 T nm": 17.0}, "HSE06": {"100 T nm": 0.82, "1000 T nm": 19.0}, "r²SCAN with spin–orbit coupling": {"100 T nm": 0.7, "1000 T nm": 14.0}}, "in_r²SCAN_at_100_T_nm": {"field along x": {"current along x": 0.4, "current along y": 1.9, "current along z": 1.9}, "field along y": {"current along x": 1.3, "current along y": 0.84, "current along z": 5.9}, "field along z": {"current along x": 0.78, "current along y": 1.8, "current along z": 0.93}}}, "Fermi_surface": {"r²SCAN": {"rho_lambda_1e-16_ohm_m2": {"along a": 14.4, "along b": 21.8, "along c": 11.2, "mean": 14.7}, "mean_speed_1e5_m_s": 6.45, "ballistic_conductance_1e15_S_m2": {"(001)": 0.6, "(100)": 0.519, "(010)": 0.37, "(110)": 0.507, "(101)": 0.538, "(011)": 0.556, "(111)": 0.523}}, "PBEsol": {"rho_lambda_1e-16_ohm_m2": {"along a": 14.3, "along b": 20.4, "along c": 11.2, "mean": 14.4}, "mean_speed_1e5_m_s": 6.16, "ballistic_conductance_1e15_S_m2": {"(001)": 0.604, "(100)": 0.525, "(010)": 0.389, "(110)": 0.516, "(101)": 0.546, "(011)": 0.566, "(111)": 0.532}}, "LAK": {"rho_lambda_1e-16_ohm_m2": {"along a": 14.2, "along b": 21.4, "along c": 11.2, "mean": 14.5}, "mean_speed_1e5_m_s": 6.57, "ballistic_conductance_1e15_S_m2": {"(001)": 0.604, "(100)": 0.525, "(010)": 0.376, "(110)": 0.514, "(101)": 0.544, "(011)": 0.561, "(111)": 0.53}}, "HSE06": {"rho_lambda_1e-16_ohm_m2": {"along a": 14.6, "along b": 20.4, "along c": 11.7, "mean": 14.8}, "mean_speed_1e5_m_s": 7.7, "ballistic_conductance_1e15_S_m2": {"(001)": 0.585, "(100)": 0.51, "(010)": 0.386, "(110)": 0.503, "(101)": 0.529, "(011)": 0.547, "(111)": 0.517}}, "r²SCAN with spin–orbit coupling": {"rho_lambda_1e-16_ohm_m2": {"along a": 14.3, "along b": 22.0, "along c": 11.8, "mean": 15.0}, "mean_speed_1e5_m_s": 6.32, "ballistic_conductance_1e15_S_m2": {"(001)": 0.576, "(100)": 0.517, "(010)": 0.367, "(110)": 0.505, "(101)": 0.532, "(011)": 0.537, "(111)": 0.517}}}, "at_0_K": {"Hall_coefficient_1e-10_m3_C": {"r²SCAN": {"equal_mean_free_paths": {"field along a": -0.128, "field along b": 3.5, "field along c": -1.72, "mean": 0.55}, "equal_relaxation_times": {"field along a": 0.91, "field along b": 3.04, "field along c": -0.015, "mean": 1.31}}}, "largest_change_of_a_component_with_finer_meshes_and_sheets_in_r²SCAN": {"equal_mean_free_paths": {"1e-10_m3_C": 0.005, "percent_of_the_largest_component": 0.1}, "equal_relaxation_times": {"1e-10_m3_C": 0.003, "percent_of_the_largest_component": 0.1}}}, "copper_calculated_likewise": {"Hall_coefficient_at_295_K_1e-10_m3_C": {"with_the_phonons'_scattering": {"r²SCAN": -0.399, "PBEsol": -0.389, "RPBE": -0.477}, "equal_mean_free_paths": {"r²SCAN": -0.357, "PBEsol": -0.358, "LAK": -0.35, "HSE06": -0.375}, "equal_relaxation_times": {"r²SCAN": -0.452, "PBEsol": -0.453, "LAK": -0.444, "HSE06": -0.472}}, "transverse_magnetoresistance_at_100_T_nm_percent": {"r²SCAN": 0.027, "PBEsol": 0.027, "LAK": 0.027, "HSE06": 0.028}}, "structure_in_r²SCAN": {"conventional_cell": {"lengths_A": [4.3155, 10.4708, 7.5467], "angles_deg": [90.0, 90.0, 90.0]}, "primitive_vectors_A": [[2.1577, -5.2354, 0.0], [2.1577, 5.2354, 0.0], [0.0, 0.0, 7.5467]], "fractional_sites": [["Ca", 0.94, 0.06, 0.25], ["Ca", 0.06, 0.94, 0.75], ["Ni", 0.2183, 0.7817, 0.25], ["Ni", 0.7817, 0.2183, 0.75], ["In", 0.6515, 0.3485, 0.0528], ["In", 0.3485, 0.6515, 0.5528], ["In", 0.6515, 0.3485, 0.4472], ["In", 0.3485, 0.6515, 0.9472]]}, "notes_on_the_results": {"doubts": ["In HSE06 the program warned of a possible lower state, with a gap or unpaired spins, though true metals can get that warning too. None was searched for.", "For a field along at least one axis, the Hall coefficient's sign depends on the scattering.", "In r²SCAN its bands' parts of the mean Hall coefficient for equal paths nearly cancel, so unequal scattering could change even its sign."]}, "run_times": ["r²SCAN relaxation of the crystal, with a search for lower electronic states, in our DFT code (8 atoms): 265 s on 32 vCPUs (Intel Xeon).", "r²SCAN Fermi sheets at 295 K, with their orbits in a magnetic field, in our DFT code, in which at least one calculation stopped for want of memory: 133 s on 16 vCPUs (Intel Xeon).", "r²SCAN Fermi sheets at 295 K, with their orbits in a magnetic field, in our DFT code (8 atoms): 74 s on 16 vCPUs (AMD EPYC).", "r²SCAN Fermi sheets at 0 K, with their orbits in a magnetic field, in our DFT code, 2 runs (8 atoms): 71 to 111 s each on 16 vCPUs (Intel Xeon).", "PBEsol Fermi sheets at 295 K, with their orbits in a magnetic field, in our DFT code, in which at least one calculation stopped for want of memory: 45 s on 16 vCPUs (AMD EPYC).", "PBEsol Fermi sheets at 295 K, with their orbits in a magnetic field, in our DFT code (8 atoms): 50 s on 16 vCPUs (AMD EPYC).", "LAK Fermi sheets at 295 K, with their orbits in a magnetic field, in our DFT code, in which at least one calculation stopped for want of memory: 95 s on 16 vCPUs (Intel Xeon).", "LAK Fermi sheets at 295 K, with their orbits in a magnetic field, in our DFT code (8 atoms): 63 s on 16 vCPUs (AMD EPYC).", "HSE06 Fermi sheets at 295 K, with their orbits in a magnetic field, in our DFT code, in which at least one calculation stopped for want of memory: 256 s on 16 vCPUs (Intel Xeon).", "HSE06 Fermi sheets at 295 K, with their orbits in a magnetic field, in our DFT code (8 atoms): 180 s on 16 vCPUs (Intel Xeon).", "r²SCAN with spin–orbit coupling Fermi sheets at 295 K, with their orbits in a magnetic field, in our DFT code, in which at least one calculation stopped for want of memory: 358 s on 16 vCPUs (Intel Xeon).", "r²SCAN with spin–orbit coupling Fermi sheets at 295 K, with their orbits in a magnetic field, in our DFT code (8 atoms): 287 s on 16 vCPUs (Intel Xeon).", "r²SCAN Fermi sheets at 295 K, for the sum over their triangles, in our DFT code (8 atoms): 60 s on 16 vCPUs (AMD EPYC).", "PBEsol Fermi sheets at 295 K, for the sum over their triangles, in our DFT code (8 atoms): 49 s on 16 vCPUs (Intel Xeon).", "LAK Fermi sheets at 295 K, for the sum over their triangles, in our DFT code (8 atoms): 44 s on 16 vCPUs (AMD EPYC).", "HSE06 Fermi sheets at 295 K, for the sum over their triangles, in our DFT code (8 atoms): 163 s on 16 vCPUs (Intel Xeon).", "r²SCAN with spin–orbit coupling Fermi sheets at 295 K, for the sum over their triangles, in our DFT code (8 atoms): 338 s on 16 vCPUs (AMD EPYC)."]}